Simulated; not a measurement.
{"formula": "Cu2AuSiSe4", "space_group": "I-42m", "property": "Bader charges", "method": {"name": "r²SCAN, with Bader's analysis of the density", "program": "our DFT code", "known_error": "In our tests on over 100 crystals, our DFT code's and VASP's mean charges of an element differed by 0.01 e in the median, and by about 0.3 e at most, in perchlorates, where our DFT code's match a calculation with all the electrons."}, "notes": ["A Bader charge is not an oxidation state: in a salt it's usually smaller, and in an alloy it also counts how the atoms share the space.", "Our own script averages the atoms' charges, and gives any maximum of the density on a bond between two like atoms of a non-metal or metalloid to those atoms.", "Electrons between the atoms, as in an electride, count as an atom's unless the density has a maximum there.", "The values leave out spin–orbit coupling."], "structure": {"cell": {"a": 5.702, "c": 10.682}, "sites": [["Cu", "4d", 0, 0.5, 0.25], ["Au", "2a", 0, 0, 0], ["Si", "2b", 0, 0, 0.5], ["Se", "8i", 0.2287, 0.2287, 0.3709]], "relaxed_in": "r²SCAN", "starting_structure": "a calculated one from the Alexandria database"}, "values": {"mean_charges_e": {"Cu": 0.47, "Au": 0.08, "Si": 2.06, "Se": -0.77}, "mean_basin_volumes_Å3": {"Cu": 14.7, "Au": 25.4, "Si": 9.4, "Se": 27.3}}, "ground_state": {"method": "r²SCAN", "program": "our DFT code", "energy_above_hull_meV_per_atom": 57, "magnetic_order": "none"}, "run_times": {"this_property": ["Our DFT code, r²SCAN single point with Bader charges (8 atoms, 600 k-points): 36 s on 4 vCPUs (AMD EPYC)."]}}